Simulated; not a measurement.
{"formula": "CuFeCr4S8", "space_group": "F-43m", "property": "phonon spectrum", "method": {"name": "harmonic phonons by finite displacements in r²SCAN", "program": "The DFT code for the forces and phonopy 4.13 for the interpolation, with our own scripts for the force constants and sums", "known_error": "In our tests of r²SCAN on magnetic insulators, mostly with a U, the highest optical frequency at Γ, without any longitudinal shift, was typically 1% from the measured one and at worst 35% (17 crystals), and the entropy, which lacks the spins' part, up to 22% too low (4)."}, "notes": ["The force constants are from frozen waves at 3 distinct wavevectors, on a superlattice that is at least 14 Å across.", "The sums over the modes are given whether or not the crystal survives to each temperature, and leave out anharmonicity, thermal expansion and the spins' part.", "The forces are those of its calculated ferrimagnetic order at 0 K.", "An instability between the calculated wavevectors could be missed, as could a weak one to a uniform strain.", "The Debye temperature is that of a Debye spectrum with the same mean frequency, and can lie far from the usual one, which rests on the sound waves.", "The dispersion's lines are in the reciprocal axes of the conventional cell, and run from Γ up to the wave that doubles the primitive cell. A point with * is interpolated, which is least sure for the lowest branches, and can make a real mode imaginary. Without the LO–TO splitting, its longitudinal modes may be too low at ζ = 0, and any interpolated point is less sure.", "The remaining notes are on the crystal's structure and ground state.", "r²SCAN's large moments can open a gap in a chalcogenide or pnictide of Fe, Co or Ni that is really a metal, as FeSe is, though a real gap may also be over twice as wide.", "r²SCAN can choose the wrong magnetic order, or give one to a crystal that really has none."], "caution": "Some of these results are doubtful; see the notes after them.", "structure": {"cell": {"a": 9.907}, "sites": [["Cu", "4a", 0, 0, 0], ["Fe", "4c", 0.25, 0.25, 0.25], ["Cr", "16e", 0.6272, 0.6272, 0.6272], ["S", "16e", 0.3826, 0.3826, 0.3826], ["S", "16e", 0.8669, 0.8669, 0.8669]], "relaxed_in": "r²SCAN", "starting_structure": "a measured one from the Crystallography Open Database"}, "values": {"has_imaginary_modes": false, "highest_frequency_cm-1": 386, "optical_frequencies_at_gamma_cm-1": [126, 126, 126, 138, 138, 138, 149, 149, 149, 203, 203, 231, 231, 231, 240, 240, 240, 250, 250, 286, 287, 287, 287, 297, 297, 297, 307, 307, 316, 316, 316, 346, 346, 346, 359, 359, 359, 379, 385], "frequencies_at_zone_boundary_cm-1": {"L": [77, 77, 103, 103, 125, 128, 131, 131, 160, 168, 176, 176, 185, 185, 185, 228, 228, 240, 247, 247, 261, 261, 261, 282, 282, 291, 299, 299, 306, 306, 312, 318, 318, 327, 347, 347, 351, 351, 352, 370, 377, 385], "X": [92, 92, 110, 110, 124, 132, 132, 144, 163, 174, 174, 176, 178, 180, 200, 200, 228, 229, 243, 249, 260, 260, 270, 281, 281, 297, 300, 302, 302, 302, 315, 322, 322, 336, 342, 342, 351, 351, 358, 364, 369, 374]}, "dispersion_cm-1": {"(ζ, 0, 0)": {"ζ = 0": [0, 0, 0, 126, 126, 126, 138, 138, 138, 149, 149, 149, 203, 203, 231, 231, 231, 240, 240, 240, 250, 250, 286, 287, 287, 287, 297, 297, 297, 307, 307, 316, 316, 316, 346, 346, 346, 359, 359, 359, 379, 385], "ζ = 1/2*": [57, 57, 98, 123, 123, 126, 132, 132, 148, 149, 159, 159, 192, 203, 220, 220, 232, 238, 249, 249, 249, 253, 265, 283, 283, 299, 300, 300, 303, 305, 306, 318, 318, 322, 346, 346, 353, 356, 356, 361, 375, 384], "ζ = 1": [92, 92, 110, 110, 124, 132, 132, 144, 163, 174, 174, 176, 178, 180, 200, 200, 228, 229, 243, 249, 260, 260, 270, 281, 281, 297, 300, 302, 302, 302, 315, 322, 322, 336, 342, 342, 351, 351, 358, 364, 369, 374]}, "(ζ, ζ, 0)": {"ζ = 0": [0, 0, 0, 126, 126, 126, 138, 138, 138, 149, 149, 149, 203, 203, 231, 231, 231, 240, 240, 240, 250, 250, 286, 287, 287, 287, 297, 297, 297, 307, 307, 316, 316, 316, 346, 346, 346, 359, 359, 359, 379, 385], "ζ = 1/2*": [73, 81, 107, 118, 120, 128, 136, 141, 146, 148, 157, 178, 186, 196, 212, 221, 224, 242, 243, 247, 254, 261, 262, 282, 285, 293, 300, 301, 305, 306, 310, 317, 319, 327, 346, 347, 350, 350, 358, 367, 374, 382], "ζ = 1": [92, 92, 110, 110, 124, 132, 132, 144, 163, 174, 174, 176, 178, 180, 200, 200, 228, 229, 243, 249, 260, 260, 270, 281, 281, 297, 300, 302, 302, 302, 315, 322, 322, 336, 342, 342, 351, 351, 358, 364, 369, 374]}, "(ζ, ζ, ζ)": {"ζ = 0": [0, 0, 0, 126, 126, 126, 138, 138, 138, 149, 149, 149, 203, 203, 231, 231, 231, 240, 240, 240, 250, 250, 286, 287, 287, 287, 297, 297, 297, 307, 307, 316, 316, 316, 346, 346, 346, 359, 359, 359, 379, 385], "ζ = 1/4*": [46, 46, 91, 119, 119, 129, 133, 134, 134, 156, 158, 158, 198, 198, 225, 228, 228, 236, 244, 244, 255, 255, 268, 284, 284, 294, 300, 300, 303, 306, 306, 316, 316, 321, 347, 347, 352, 355, 355, 363, 377, 386], "ζ = 1/2": [77, 77, 103, 103, 125, 128, 131, 131, 160, 168, 176, 176, 185, 185, 185, 228, 228, 240, 247, 247, 261, 261, 261, 282, 282, 291, 299, 299, 306, 306, 312, 318, 318, 327, 347, 347, 351, 351, 352, 370, 377, 385]}}, "density_of_states": {"bin_width_cm-1": 20, "percent_of_modes": [0, 0, 1, 2, 2, 5, 9, 5, 5, 5, 3, 5, 10, 3, 10, 13, 3, 12, 6, 1]}, "mean_frequency_cm-1": 245, "mean_frequency_by_element_cm-1": {"Cu": 134, "Fe": 204, "Cr": 229, "S": 272}, "debye_temperature_of_the_mean_frequency_K": 470, "widest_gap_cm-1": 0, "zero_point_energy_meV_per_atom": 45.6, "vibrational_free_energy_meV_per_atom": {"50 K": 45, "100 K": 44, "200 K": 32, "298 K": 11, "600 K": -93, "1000 K": -290}, "vibrational_entropy_J_per_K_mol_atoms": {"50 K": 1.2, "100 K": 5.7, "200 K": 16.2, "298 K": 24.4, "600 K": 40.7, "1000 K": 53.2}, "isochoric_heat_capacity_J_per_K_mol_atoms": {"50 K": 3.2, "100 K": 10.6, "200 K": 19.1, "298 K": 22.0, "600 K": 24.2, "1000 K": 24.7}, "isochoric_specific_heat_at_298_K_J_per_g_K": 0.527, "mean_on_site_force_constant_N_per_m": {"Cu": 77, "Fe": 162, "Cr": 183, "S": 152}, "rms_displacement_along_one_axis_at_298_K_Å": {"Cu": 0.094, "Fe": 0.079, "Cr": 0.075, "S": 0.078}, "rms_displacement_along_one_axis_at_0_K_Å": {"Cu": 0.047, "Fe": 0.043, "Cr": 0.041, "S": 0.048}}, "ground_state": {"method": "r²SCAN", "program": "dft", "energy_above_hull_meV_per_atom": 0, "magnetic_order": "ferrimagnetic"}, "notes_on_the_results": {"notes": ["With so small a gap the electrons are smeared by 0.15 eV, as a metal's are, which can put some of them across it.", "The band gap in r²SCAN is too small for Born charges, so the LO–TO splitting is left out near Γ, and the top of each band of modes may be too low. So may the highest frequency, and any gap between the bands may be too wide or not be real.", "The zone's boundary is listed only where a wave doubles the cell. The softest mode there has 41% of its kinetic energy on S, 39% on Cr and 15% on Cu, and moves the atoms mostly across the wavevector.", "The spectrum has no gap wider than 6 cm⁻¹."]}, "run_times": {"this_property": ["r²SCAN single point (14 atoms, 6×6×6 k-mesh, spin-polarised): 39 s on 4 vCPUs (AMD EPYC).", "r²SCAN single point, 24 runs (spin-polarised): from 45 s (14 atoms, 6×6×6 k-mesh) to 2.0 min (28 atoms, 108 k-points) on 16 vCPUs (AMD EPYC), summing to 37 min.", "phonopy, phonon spectrum and thermal properties from given force constants (14 atoms): 2 s on 4 vCPUs (Intel Xeon).", "phonopy, phonon density of states from given force constants (14 atoms): 1 s on 4 vCPUs (Intel Xeon).", "phonopy, phonon dispersion from given force constants (14 atoms): 1 s on 4 vCPUs (Intel Xeon).", "Together these used 10 vCPU-hours."]}}